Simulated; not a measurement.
{"formula": "Sr2InNbO6", "space_group": "P2_1/c", "property": "relaxed structure and ground state", "method": {"name": "r²SCANh", "program": "dft", "in_general": "The crystal is relaxed with density functional theory in a plane-wave PAW code, using r²SCANh, a hybrid of r²SCAN with a tenth of exact exchange, with spin. DFT starts from a learned potential's guess (PET-MAD or PET-OMat) where that lies near the starting structure, and from the starting structure too where the guess goes far. A few collinear magnetic orders are tried wherever a moment survives, and the relaxation keeps the starting symmetry unless such an order lowers it. All this is at 0 K, for perfectly ordered crystals, without zero-point energy, spin–orbit coupling, a Hubbard U or long-range dispersion forces. Here r²SCAN relaxes each crystal first and searches its magnetic orders. r²SCANh then relaxes it again on a coarser k-mesh, and its energy is corrected to the usual mesh by the change that r²SCAN shows between the two. That leaves an error of about 2 meV per atom in an insulator, and up to 20 in a metal. Where both functionals give a crystal no moments and a gap of over 0.15 eV, and r²SCAN shows that the coarser mesh displaces its structure, that is corrected in the same way."}, "structure": {"cell": {"a": 5.721, "b": 5.751, "c": 9.921, "beta": 125.3}, "sites": [["Sr", "4e", 0.2439, 0.0291, 0.7496], ["In", "2a", 0, 0, 0], ["Nb", "2d", 0.5, 0, 0.5], ["O", "4e", 0.1922, 0.2066, 0.4652], ["O", "4e", 0.258, 0.7264, 0.463], ["O", "4e", 0.3289, 0.0156, 0.2605]], "relaxed_in": "r²SCANh", "starting_structure": "a measured one from the Crystallography Open Database", "before_relaxation": {"space_group": "P2_1/c", "cell": {"a": 5.735, "b": 5.742, "c": 9.933, "beta": 125.26}, "sites": [["Sr", "4e", 0.2468, 0.0214, 0.7514], ["In", "2a", 0, 0, 0], ["Nb", "2d", 0.5, 0, 0.5], ["O", "4e", 0.1906, 0.2121, 0.4663], ["O", "4e", 0.2542, 0.7243, 0.4663], ["O", "4e", 0.328, 0.0134, 0.2606]]}}, "values": {"volume_Å3_per_atom": 13.32, "density_g_per_cm3": 5.97, "formation_energy_eV_per_atom": -2.907, "band_gap_eV": 5.15, "least_direct_gap_eV": 5.3, "magnetic_order": "none"}, "measured": ["Measured at an unlisted temperature: a = 5.735 Å, b = 5.742 Å, c = 9.933 Å and β = 125.26° (Journal of Solid State Chemistry 179, 551, 2006; COD 1528928). The relaxed volume is 0.3% smaller. In the measured cell, the relaxed fractional coordinates put every atom within 0.05 Å of its measured place."], "notes_on_the_results": {"notes": ["Relaxed Sr₂InNbO₆: space group P2_1/c, 20 atoms in the primitive cell, 13.32 Å³ per atom, 5.97 g/cm³", "Neighbours: Sr has 10 O at 2.52 to 3.23 Å [2 more O at 3.36 to 3.37 Å]. In has 6 O at 2.15 Å [InO₆ octahedron]. Nb has 6 O (4 at 1.98 and 2 at 1.99 Å) [NbO₆ octahedron]. O1 has 1 Nb at 1.98 Å, 1 In at 2.15 Å (Nb–O–In 158°) and 3 Sr (1 at 2.54, 1 at 2.78 and 1 at 2.85 Å). O2 has 1 Nb at 1.99 Å, 1 In at 2.15 Å (Nb–O–In 157°) and 3 Sr (1 at 2.54, 1 at 2.77 and 1 at 2.85 Å). O3 has 1 Nb at 1.98 Å, 1 In at 2.15 Å (Nb–O–In 158°) and 4 Sr (2 at 2.52 to 2.65 and 2 at 3.16 to 3.23 Å). The shortest Sr–In distance is 3.38 Å and Sr–Nb 3.38 Å.", "Formation energy: −2.907 eV per atom, from fcc Sr (space group Fm-3m, ferromagnetic in the lowest state that our search found in r²SCANh, unlike the real metal; the moments lower it by about 15 meV per atom), tetragonal In (space group I4/mmm), bcc Nb (space group Im-3m) and O₂ molecules.", "Magnetism: no moments.", "r²SCAN had relaxed the crystal to 13.43 Å³ per atom.", "Band gap (r²SCANh): 5.15 eV, indirect, from a point near k = (0.29, 0.27, −0.33) to Γ. The least direct gap is 5.30 eV, at the zone-boundary point k = (0.5, 0, −1). On this structure r²SCAN's gap is 4.29 eV, and its least direct gap is 4.44 eV. Here k is in the reciprocal axes of the conventional cell."]}, "run_times": {"this_calculation": ["r²SCAN single point, 2 runs (20 atoms): 5 s (12 k-points) and 13 s (36 k-points, spin-polarised) on 4 vCPUs (AMD EPYC).", "r²SCAN single point, 2 runs (20 atoms, 150 k-points): 20 to 30 s each on 16 vCPUs (Intel Xeon).", "r²SCAN relaxation (20 atoms, 36 k-points, 4 steps): 9 s on 16 vCPUs (Intel Xeon).", "r²SCANh relaxation (20 atoms, 12 k-points, 5 steps): 20 s on 16 vCPUs (AMD EPYC).", "r²SCAN single point with band energies, 3 runs (20 atoms, 36 k-points): from 6 s (bands at 30 k-points) to 10 s (bands at 36 k-points) on 16 vCPUs, summing to 24 s.", "r²SCANh single point with band energies (20 atoms, 24 k-points, bands at 4 k-points): 20 s on 16 vCPUs (AMD EPYC).", "Together these used 34 vCPU-minutes."]}}